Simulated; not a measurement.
{"formula": "Ag4ZnGa", "space_group": "Pnma", "property": "orbital make-up of the electronic states", "method": {"name": "r²SCAN, with Löwdin's projections of the states", "program": "our DFT code", "known_error": "In our tests on 61 crystals, our DFT code and VASP agreed within 0.05 eV on a centre and 1 point on a share nine times in ten, but another choice of orbitals often changes a share by 10 to 60% of itself, and typically moves a centre by 0.1 eV, or by 0.3 for an early metal's d and 0.7 for a metal's p."}, "notes": ["Our DFT code projects the states on free atoms' orbitals, made orthogonal by Löwdin's method, and our own script averages over energy, so counts and shares are approximate.", "A shell's centre is the mean energy of the middle 80% of its filled states, over all its element's atoms, and its marks are the means around their 10% and 90% points. Its count includes its share of the bonds, so a formally empty shell has one too.", "In our tests against measurement (in arXiv:1505.05245 and arXiv:2007.11150), r²SCAN put the d states of Zn and Cd 1.6 to 3.2 eV too high.", "Energies are from the Fermi level, and states are counted down to −12 eV, or −17 for Zn 3d, Ga 4s and Ga 4p. A shell may have gaps between its marks, so its centre is a mean and needn't be a level. Weight in a distant band can pull a mark far out, and the centre too.", "Densities of states are of both spins, and are converged to about 5%, except beside narrow peaks and in dips. Those at the Fermi level are averaged over about 0.1 eV, so beside a steep edge they take in its tail."], "caution": "Some of these results are doubtful; see the notes after them.", "values": {"filled_shells": {"Ag 4d": {"electrons_per_atom": 9.8, "centre_eV": -5.22, "lower_mark_eV": -6.5, "upper_mark_eV": -4.0}, "Zn 3d": {"electrons_per_atom": 10.0, "centre_eV": -7.74, "lower_mark_eV": -7.9, "upper_mark_eV": -6.8}, "Ga 4s": {"electrons_per_atom": 1.4, "centre_eV": -6.51, "lower_mark_eV": -9.4, "upper_mark_eV": -1.5}, "Ga 4p": {"electrons_per_atom": 2.6, "centre_eV": -3.61, "lower_mark_eV": -7.3, "upper_mark_eV": -0.7}}, "states_at_the_fermi_level_per_eV_per_atom": 0.22, "mean_states_per_eV_per_atom_in_ranges_from_the_fermi_level": {"−1.5 to 0 eV": 0.26, "−0.3 to 0 eV": 0.21, "0 to 0.3 eV": 0.23, "0 to 1.5 eV": 0.25}, "shares_at_the_fermi_level_percent": {"Ga 4p": 28, "Ag 4d": 12, "Ga 4s": 6, "the rest": 54}, "states_at_the_fermi_level_per_eV_per_atom_of_its_element": {"Ag 4d": 0.038, "Zn 3d": 0.004, "Ga 4s": 0.085, "Ga 4p": 0.37}}, "structure": {"cell": {"a": 7.651, "b": 2.906, "c": 17.724}, "sites": [["Ag", "4c", 0.057, 0.25, 0.0661], ["Ag", "4c", 0.0643, 0.25, 0.7999], ["Ag", "4c", 0.1046, 0.25, 0.5587], ["Ag", "4c", 0.1057, 0.25, 0.3265], ["Zn", "4c", 0.2482, 0.25, 0.9397], ["Ga", "4c", 0.257, 0.25, 0.1873]], "relaxed_in": "r²SCAN", "starting_structure": "a calculated one from the Alexandria database"}, "ground_state": {"method": "r²SCAN", "program": "our DFT code", "energy_above_hull_meV_per_atom": 0, "magnetic_order": "none"}, "notes_on_the_results": {"notes": ["Within 1.5 eV of the Fermi level the density of states, per eV and atom and averaged over about 0.1 eV, is highest (0.31) at −1.20 eV. Within 1.5 eV of the Fermi level it is lowest (0.21) at −0.20 eV.", "The rest of the states lies in shells that aren't named, such as most elements' outer s, or in no orbital, as between the atoms. At the Fermi level it is so large that the named shells are a poor description. Most metals' empty p shells aren't projected on, so their neighbours' counts and shares take in part of that weight."]}, "run_times": {"this_property": ["Our DFT code, r²SCAN single point with density of states (24 atoms, 180 k-points, 828-point k-mesh for the density of states): 2.6 min on 16 vCPUs (Intel Xeon)."]}}